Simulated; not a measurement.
{"formula": "SrLa2In6", "space_group": "P6/mmm", "property": "plasma frequency and Fermi velocity", "method": {"name": "r²SCAN", "program": "The DFT code and BoltzTraP2 26.3.1", "known_error": "In our tests on 28 metals, its plasma frequencies missed the measured ones by 13% in the median and were mostly too high, most of all in the magnets Fe and FeSn, at 1.7 and 2.6 times the measured."}, "notes": ["BoltzTraP2 interpolated the bands from 459 irreducible k-points. The sums over the Fermi surface are at 300 K, without spin–orbit coupling. The plasma frequency is Drude's, unscreened. All electrons are taken to have one mean free path λ, which isn't calculated. Correlations that make electrons heavier are left out."], "values": {"plasma_frequency_eV": 3.97, "rms_fermi_velocity_1e5_m_per_s": 5.72, "resistivity_times_mean_free_path_1e-16_ohm_m2": 18.8, "lowest_plasma_frequency_eV": 3.63, "highest_plasma_frequency_eV": 4.57, "resistivity_times_mean_free_path_along_best_axis_1e-16_ohm_m2": 13.7, "resistivity_times_mean_free_path_along_worst_axis_1e-16_ohm_m2": 23.2}, "structure": {"cell": {"a": 8.642, "c": 4.013}, "sites": [["Sr", "1a", 0, 0, 0], ["La", "2c", "1/3", "2/3", 0], ["In", "6k", 0.335, 0, 0.5]], "relaxed_in": "r²SCAN", "starting_structure": "a calculated one from the Alexandria database"}, "ground_state": {"method": "r²SCAN", "program": "dft", "energy_above_hull_meV_per_atom": 48, "magnetic_order": "none"}, "notes_on_the_results": {"notes": ["The plasma frequency is 3.63 eV in the ab plane and 4.57 along c, with a root mean square of 3.97. On their own k-mesh, these sums have 0.53 states per eV and atom at the Fermi level.", "The resistivity times λ is 23.2 × 10⁻¹⁶ Ω m² in the ab plane and 13.7 along c, with a harmonic mean of 18.8."]}, "run_times": {"this_property": ["r²SCAN single point with band energies (9 atoms, 250 k-points, bands at 49 k-points): 17 s on 4 vCPUs (AMD EPYC).", "r²SCAN single point with band energies, 6 runs (9 atoms, 250 k-points): from 9 s (bands at 90 k-points) to 19 s (bands at 320 k-points) on 16 vCPUs (AMD EPYC), summing to 93 s.", "BoltzTraP2, band interpolation and Boltzmann transport, 4 runs (9 atoms): from 5 s (7 bands, 49 irreducible k-points) to 7 s (8 bands, 459 irreducible k-points) on 4 vCPUs (AMD EPYC), summing to 23 s.", "Together these used 27 vCPU-minutes."]}}